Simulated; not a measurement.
{"formula": "Ba2Pt4InSb3", "space_group": "P-4m2", "property": "Bader charges", "method": {"name": "r²SCAN, with Bader's analysis of the density", "program": "our DFT code", "known_error": "In our tests on over 100 crystals, our DFT code's and VASP's mean charges of an element differed by 0.01 e in the median, and by about 0.3 e at most, in perchlorates, where our DFT code's match a calculation with all the electrons."}, "notes": ["Sites are numbered by element in the order of the structure's list, and are given only where an element's atoms differ by 0.05 e or more.", "A Bader charge is not an oxidation state: in a salt it's usually smaller, and in an alloy it also counts how the atoms share the space.", "Our own script averages the atoms' charges, and gives any maximum of the density on a bond between two like atoms of a non-metal or metalloid to those atoms.", "Electrons between the atoms, as in an electride, count as an atom's unless the density has a maximum there.", "The values leave out spin–orbit coupling."], "structure": {"cell": {"a": 4.755, "c": 10.704}, "sites": [["Ba", "2g", 0, 0.5, 0.2447], ["Pt", "1a", 0, 0, 0], ["Pt", "1b", 0.5, 0.5, 0], ["Pt", "2g", 0, 0.5, 0.6248], ["In", "1c", 0.5, 0.5, 0.5], ["Sb", "1d", 0, 0, 0.5], ["Sb", "2g", 0, 0.5, 0.8777]], "relaxed_in": "r²SCAN", "starting_structure": "a calculated one from the Alexandria database"}, "values": {"mean_charges_e": {"Ba": 1.31, "Pt": -1.03, "In": 0.58, "Sb": 0.3}, "charges_of_unlike_sites_e": {"Pt1": -0.85, "Pt2": -0.86, "Pt3": -1.19, "Sb1": 0.24, "Sb2": 0.33}, "mean_basin_volumes_Å3": {"Ba": 25.2, "Pt": 25.7, "In": 19.7, "Sb": 23.1}}, "ground_state": {"method": "r²SCAN", "program": "our DFT code", "energy_above_hull_meV_per_atom": 15, "magnetic_order": "none"}, "run_times": {"this_property": ["Our DFT code, r²SCAN single point with Bader charges (10 atoms, 384 k-points): 40 s on 4 vCPUs (AMD EPYC)."]}}